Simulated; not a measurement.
{"formula": "NiBO3", "space_group": "R-3c", "property": "orbital make-up of the electronic states", "method": {"name": "r²SCAN+U (U = 2.4 eV on Ni), with Löwdin's projections of the states", "program": "our DFT code", "known_error": "In our tests on eleven compounds of Cr to Ni, VASP's U, which acts on other orbitals than our DFT code's, gave the d states 1 to 9 points more of the valence edge, in one made the lowest empty state another band's, and moved the d states' centre up by up to 0.4 eV and the anion's p down by up to 0.6 in the five where those were compared, while another choice of orbitals often changes a share by 10 to 60% of itself."}, "notes": ["Our DFT code projects the states on free atoms' orbitals, made orthogonal by Löwdin's method, and our own script averages over energy, so counts and shares are approximate.", "A shell's centre is the mean energy of the middle 80% of its filled states, over all its element's atoms, and its marks are the means around their 10% and 90% points. Its count includes its share of the bonds, so a formally empty shell has one too.", "What a shell has below the lowest energy that is counted, as in the 2s bands of N, O and F, is left out, so its count can be short.", "Energies are from the Fermi level, and states are counted down to −12 eV. A shell may have gaps between its marks, so its centre is a mean and needn't be a level. Weight in a distant band can pull a mark far out, and the centre too.", "The U lowers the filled states of the shell that it acts on and raises the empty ones, so these figures depend on its size.", "Densities of states are of both spins, and are converged to about 5%, except beside narrow peaks and in dips. Those at the Fermi level are averaged over about 0.1 eV, so beside a steep edge they take in its tail.", "The rest of the states lies in shells that aren't named, such as most elements' outer s, or in no orbital, as between the atoms. Most metals' empty p shells aren't projected on, so their neighbours' counts and shares take in part of that weight.", "The remaining notes are on the crystal's structure and ground state.", "r²SCAN+U can choose the wrong magnetic order, or give one to a crystal that really has none."], "caution": "The crystal's structure or ground state is in some doubt; see the notes after the results.", "values": {"filled_shells": {"Ni 3d": {"electrons_per_atom": 8.1, "centre_eV": -3.28, "lower_mark_eV": -5.9, "upper_mark_eV": -1.3}, "B 2p": {"electrons_per_atom": 1.0, "centre_eV": -5.14, "lower_mark_eV": -6.8, "upper_mark_eV": -1.8}, "O 2p": {"electrons_per_atom": 4.9, "centre_eV": -3.65, "lower_mark_eV": -6.8, "upper_mark_eV": -0.7}}, "states_at_the_fermi_level_per_eV_per_atom": 0.2, "mean_states_per_eV_per_atom_in_ranges_from_the_fermi_level": {"−1.5 to 0 eV": 0.59, "−0.3 to 0 eV": 0.25, "0 to 0.3 eV": 0.18, "0 to 1.5 eV": 0.13}, "shares_at_the_fermi_level_percent": {"O 2p": 68, "Ni 3d": 28, "B 2p": 1, "the rest": 4}, "states_at_the_fermi_level_per_eV_per_atom_of_its_element": {"Ni 3d": 0.28, "B 2p": 0.005, "O 2p": 0.23}}, "structure": {"cell": {"a": 4.531, "c": 14.175}, "sites": [["Ni", "6b", 0, 0, 0], ["B", "6a", 0, 0, 0.25], ["O", "18e", 0.3028, 0, 0.25]], "relaxed_in": "r²SCAN+U (U = 2.4 eV on Ni)", "starting_structure": "a calculated one from the Open Quantum Materials Database"}, "ground_state": {"method": "r²SCAN+U", "program": "our DFT code", "energy_above_hull_meV_per_atom": 80, "magnetic_order": "ferromagnetic"}, "notes_on_the_results": {"notes": ["Within 1.5 eV of the Fermi level the density of states, per eV and atom and averaged over about 0.1 eV, is highest (0.85) at −0.50 eV. Within 1.5 eV of the Fermi level it is lowest (0.000) at the upper end of that range.", "The remaining notes are on the crystal's structure and ground state.", "The electrons with a U may settle in several states, and this is the lowest that a search found in this cell.", "The crystal comes out as a metal with its U, which suits insulators: a U favours moments, and an order of charges or orbitals that would open a gap can be missed."]}, "run_times": {"this_property": ["Our DFT code, r²SCAN+U single point with density of states (10 atoms, 9×9×9 k-mesh, 17×17×17 k-mesh for the density of states, spin-polarised): 41 s on 16 vCPUs (AMD EPYC)."]}}